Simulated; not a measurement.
{"formula": "Cs2ZnI2Br2", "space_group": "Ama2", "property": "orbital make-up of the electronic states", "method": {"name": "r²SCAN+rVV10, with Löwdin's projections of the states", "program": "our DFT code", "known_error": "In our tests on 61 crystals, our DFT code and VASP agreed within 0.05 eV on a centre and 1 point on a share nine times in ten, but another choice of orbitals often changes a share by 10 to 60% of itself, and typically moves a centre by 0.1 eV, or by 0.3 for an early metal's d and 0.7 for a metal's p."}, "notes": ["Our DFT code projects the states on free atoms' orbitals, made orthogonal by Löwdin's method, and our own script averages over energy, so counts and shares are approximate.", "A shell's centre is the mean energy of the middle 80% of its filled states, over all its element's atoms, and its marks are the means around their 10% and 90% points. Its count includes its share of the bonds, so a formally empty shell has one too.", "In our tests against measurement (in arXiv:1505.05245 and arXiv:2007.11150), r²SCAN put the d states of Zn and Cd 1.6 to 3.2 eV too high.", "Energies are from the valence-band top, and states are counted down to −17 eV. A shell may have gaps between its marks, so its centre is a mean and needn't be a level. Weight in a distant band can pull a mark far out, and the centre too.", "The shares of the highest filled and the lowest empty state are means over any states that are degenerate with them. Those within 0.3 eV can differ, since a flatter band nearby can outweigh that state.", "The empty d shell of Cs isn't projected on, so the other atoms' shares take in part of that weight.", "These states are calculated without spin–orbit coupling, which would split Br 4p, Cs 5p and I 5p.", "The remaining notes are on the crystal's structure and ground state.", "The gap of a halide in r²SCAN+rVV10 is typically 25 to 35% too narrow, by our tests.", "With spin–orbit coupling a gap in r²SCAN+rVV10 is usually too narrow, so it needn't be nearer the real one than the gap without."], "caution": "Some of these results are doubtful; see the notes after them.", "structure": {"cell": {"a": 11.855, "b": 11.818, "c": 8.466}, "sites": [["Cs", "4a", 0, 0, 0], ["Cs", "4b", 0.25, 0.1683, 0.4337], ["Zn", "4b", 0.25, 0.285, 0.9389], ["I", "8c", 0.0676, 0.3174, 0.1063], ["Br", "4b", 0.25, 0.096, 0.8311], ["Br", "4b", 0.25, 0.4103, 0.7112]], "relaxed_in": "r²SCAN+rVV10", "starting_structure": "a calculated one, made by putting other elements into a structure from the Materials Project or the Crystallography Open Database and relaxing it with the learned potential PET-OMat"}, "values": {"filled_shells": {"Cs 5p": {"electrons_per_atom": 6.0, "centre_eV": -6.88, "lower_mark_eV": -7.0, "upper_mark_eV": -6.7}, "Zn 3d": {"electrons_per_atom": 10.0, "centre_eV": -5.49, "lower_mark_eV": -5.6, "upper_mark_eV": -5.2}, "I 5p": {"electrons_per_atom": 5.6, "centre_eV": -0.68, "lower_mark_eV": -2.3, "upper_mark_eV": -0.1}, "Br 4p": {"electrons_per_atom": 5.7, "centre_eV": -1.32, "lower_mark_eV": -3.0, "upper_mark_eV": -0.5}}, "shares_within_0.3_eV_of_the_valence_band_top_percent": {"I 5p": 85, "Br 4p": 12, "Zn 3d": 1, "the rest": 2}, "shares_within_0.3_eV_of_the_conduction_band_bottom_percent": {"I 5p": 9, "Br 4p": 6, "the rest": 85}, "shares_of_the_highest_filled_state_percent": {"I 5p": 78, "Br 4p": 18, "Zn 3d": 2, "the rest": 2}, "shares_of_the_lowest_empty_state_percent": {"I 5p": 6, "Br 4p": 4, "the rest": 90}}, "ground_state": {"method": "r²SCAN+rVV10", "program": "our DFT code", "energy_above_hull_meV_per_atom": 17, "magnetic_order": "none"}, "notes_on_the_results": {"notes": ["The highest energy at which Cs 5p holds most of the states is −6.71 eV, and the next band begins 1.10 eV above that.", "The rest of the states lies in shells that aren't named, such as most elements' outer s, or in no orbital, as between the atoms. At the conduction-band bottom it is so large that the named shells are a poor description. Most metals' empty p shells aren't projected on, so their neighbours' counts and shares take in part of that weight."]}, "run_times": {"this_property": ["Our DFT code, r²SCAN+rVV10 single point with density of states (14 atoms, 48 k-points, 320-point k-mesh for the density of states): 2.2 min on 16 vCPUs (Intel Xeon)."]}}